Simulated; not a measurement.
{"material": "amorphous Al₅₂Si₃₅Ta₁₃ oxide", "nominal_atomic_percent": {"Al": 18.54, "O": 64.35, "Si": 12.48, "Ta": 4.63}, "how_its_cells_were_made": "The learned potential PET-MAD-S 1.6 cooled 6 melts of about 100 atoms (starting temperature 3500 to 4500 K) at 77 to 99 K/ps, with its pressure corrected to DFT's, to 45% of their starting temperature, and then to 300 K in a few ps. VASP, in r²SCAN+rVV10 without spin, then relaxed each glass's atoms and volume at 0 K. Springs kept the hot anions from pairing. So fast a quench leaves more disorder than a real glass has, and the composition may really crystallise or unmix.", "cell": "Number 1 of 6. One cell's values scatter about the glass's.", "atoms_in_the_cell": {"Al": 19, "O": 65, "Si": 12, "Ta": 5}, "structure": {"method": "A learned potential's quench, last relaxed in r²SCAN+rVV10 by our DFT code.", "cubic_cell_side_angstrom": 10.984, "positions_angstrom": {"Al": [[9.6, 5.91, 6.36], [8.17, 7.73, 8.36], [0.9, 8.1, 0.04], [10.85, 7.67, 8.39], [9.57, 2.77, 9.48], [5.71, 2.2, 1.49], [6.92, 7.63, 5.74], [3.88, 6.38, 5.95], [7.52, 10.97, 2.39], [4.2, 3.02, 3.81], [3.59, 1.1, 7.75], [5.43, 3.93, 7.77], [3.12, 3.81, 6.46], [0.6, 7.52, 2.95], [1.91, 1.15, 5.21], [1.06, 0.94, 8.67], [9.28, 8.38, 1.16], [8.3, 2.93, 1.0], [1.52, 10.44, 2.48]], "O": [[9.29, 4.25, 10.6], [0.5, 5.18, 9.55], [2.73, 7.64, 6.24], [6.87, 3.96, 6.84], [5.93, 10.3, 2.12], [1.4, 2.5, 1.51], [5.56, 4.06, 4.13], [7.74, 7.71, 0.99], [0.85, 0.59, 10.61], [7.09, 8.38, 9.47], [0.75, 4.3, 3.6], [9.76, 7.48, 2.67], [9.26, 1.69, 10.88], [1.8, 4.07, 7.54], [0.03, 0.45, 2.15], [1.92, 1.0, 7.0], [6.76, 5.99, 10.37], [6.84, 0.41, 6.27], [7.4, 5.81, 3.28], [5.2, 7.98, 0.34], [0.67, 9.38, 6.76], [8.78, 10.13, 1.53], [10.3, 9.24, 10.89], [2.36, 10.89, 4.0], [5.59, 6.53, 5.23], [3.7, 8.78, 2.52], [2.36, 3.4, 10.18], [10.54, 0.15, 8.37], [9.59, 5.97, 4.66], [1.97, 6.4, 2.78], [2.83, 5.18, 5.06], [4.83, 1.63, 2.94], [8.07, 6.83, 6.85], [4.49, 5.39, 0.48], [0.14, 6.88, 6.81], [0.73, 8.15, 4.51], [4.78, 6.31, 2.92], [7.3, 1.52, 1.53], [4.44, 2.01, 0.34], [6.6, 3.74, 0.89], [0.92, 8.87, 1.83], [1.11, 8.22, 9.32], [9.5, 4.36, 7.08], [3.08, 2.53, 5.11], [2.79, 0.95, 9.32], [0.42, 1.7, 4.49], [8.06, 0.41, 3.93], [9.46, 3.08, 2.29], [9.5, 8.82, 7.94], [4.52, 10.75, 7.31], [4.28, 5.12, 7.08], [6.23, 8.86, 6.68], [2.86, 0.15, 1.5], [8.62, 2.25, 5.75], [10.53, 6.77, 0.42], [7.87, 8.07, 4.38], [9.47, 6.63, 9.1], [0.27, 2.61, 8.98], [2.4, 7.29, 0.38], [4.24, 2.66, 7.39], [3.21, 3.99, 2.76], [8.35, 2.44, 8.38], [5.58, 3.89, 9.47], [4.98, 10.24, 4.76], [9.39, 10.68, 6.01]], "Si": [[10.12, 5.66, 10.29], [8.63, 6.83, 3.71], [5.64, 10.31, 6.28], [1.34, 3.9, 9.04], [2.23, 4.98, 3.52], [1.18, 8.0, 6.01], [8.3, 3.27, 6.98], [5.88, 5.6, 3.83], [6.68, 7.57, 10.8], [8.22, 0.71, 5.47], [10.24, 10.09, 7.21], [5.79, 4.75, 10.77]], "Ta": [[10.22, 0.1, 0.48], [2.65, 1.73, 0.17], [3.92, 7.05, 1.35], [4.33, 10.46, 3.0], [0.17, 2.65, 2.91]]}}, "density": {"method": "The volume that VASP's r²SCAN+rVV10 gave after the learned potential's quench.", "known_error": "It was 4% from the measured density (root mean square) in 45 oxide glasses and dense films.", "g_per_cm3": 3.5}, "thermal_conductivity": {"method": "Calculated by the harmonic theory of Allen and Feldman, in r²SCAN+rVV10 without spin, by our plane-wave PAW DFT code. That relaxed the cell's atoms again at its volume, to 0.003 eV/Å, and found its force constants by perturbation theory, at 500 eV and Γ. They were interpolated to 4×4×4 wavevectors, with the long-ranged forces of the Born charges. A mode's diffusivity sums its couplings to the others by the heat flux, and we gave that sum's delta function a Gaussian's standard deviation of 1.4 meV, which is four spacings of the lower half of the modes. The modes have Bose–Einstein statistics, and the structure is frozen at every temperature. Anharmonicity, the long free paths of sound waves, any electrons' heat and a film's interfaces are left out.", "known_error": "It usually reads low, and it failed its check on films. For about 55 bulk oxide glasses at room temperature, it gave a median 0.8 of the measured value, and 0.65 to 1.1 for eight in ten. About a quarter of those were measured as diffusivities, which we multiplied by our own heat capacities. For 19 oxide and nitride films the median was 0.8 too, but that range was 0.5 to 1.6, and it predicted the changes between one laboratory's films no better than assuming none. In–Zn and In–Ga–Zn oxides read 0.45 to 0.75, and no oxide of Hf or Zr could be checked. Other temperatures are nearly unchecked, and the cold values can be much lower still, as Si₃N₄'s was at 100 K.", "at_300_k_w_per_m_k": 0.842, "along_x_y_and_z_at_300_k_w_per_m_k": [0.871, 0.811, 0.844], "by_temperature_w_per_m_k": {"100 K": 0.391, "150 K": 0.561, "200 K": 0.684, "250 K": 0.774, "300 K": 0.842, "400 K": 0.934, "500 K": 0.99, "600 K": 1.03}}, "dielectric_response": {"method": "Perturbation theory in r²SCAN+rVV10 by our DFT code, on a shifted 2×2×2 mesh, with the ions' part from the harmonic modes at Γ. One soft mode can dominate that part in a cell.", "known_error": "These weren't themselves checked against measurements. In 356 oxide cells both constants were a median 2% above those of a method in VASP, whose static constant erred by about 25% against measured oxides. That one was 1.6 to 1.8 times too high for five of nine films with much La or Zr, and only 0.4 to 0.6 of the four highest measured constants, those of Nb₂O₅, SrTa₂O₆, LaLuO₃ and a bismuth borate.", "electronic_dielectric_constant": 2.69, "static_dielectric_constant": 7.21, "mean_born_charges_e": {"Al": 2.78, "O": -1.81, "Si": 3.29, "Ta": 5.09}}, "run_times": ["r²SCAN+rVV10 relaxation, perturbation theory with a field and Allen–Feldman sums in our DFT code (101 atoms): 404 s on 16 vCPUs (AMD EPYC)."]}